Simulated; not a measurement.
{"formula": "RhAuSb4", "space_group": "P2_1/c", "property": "plasma frequency and Fermi velocity", "method": {"name": "r²SCAN", "program": "The DFT code and BoltzTraP2 26.3.1", "known_error": "In our tests on 28 metals, its plasma frequencies missed the measured ones by 13% in the median and were mostly too high, most of all in the magnets Fe and FeSn, at 1.7 and 2.6 times the measured."}, "notes": ["BoltzTraP2 interpolated the bands from 550 irreducible k-points. The sums over the Fermi surface are at 300 K, without spin–orbit coupling. The plasma frequency is Drude's, unscreened. All electrons are taken to have one mean free path λ, which isn't calculated. Correlations that make electrons heavier are left out."], "structure": {"cell": {"a": 6.557, "b": 6.548, "c": 6.551, "beta": 90.19}, "sites": [["Rh", "2a", 0, 0, 0], ["Au", "2d", 0.5, 0, 0.5], ["Sb", "4e", 0.1111, 0.131, 0.632], ["Sb", "4e", 0.3633, 0.6188, 0.6167]], "relaxed_in": "r²SCAN", "starting_structure": "a calculated one from the Alexandria database"}, "values": {"plasma_frequency_eV": 2.23, "rms_fermi_velocity_1e5_m_per_s": 4.53, "resistivity_times_mean_free_path_1e-16_ohm_m2": 49.1, "lowest_plasma_frequency_eV": 2.03, "highest_plasma_frequency_eV": 2.32, "resistivity_times_mean_free_path_along_best_axis_1e-16_ohm_m2": 45.2, "resistivity_times_mean_free_path_along_worst_axis_1e-16_ohm_m2": 56.2}, "ground_state": {"method": "r²SCAN", "program": "dft", "energy_above_hull_meV_per_atom": 27, "magnetic_order": "none"}, "notes_on_the_results": {"notes": ["The plasma frequency is 2.03 eV at 19° from a and 2.32 across that direction, with a root mean square of 2.23. On their own k-mesh, these sums have 0.22 states per eV and atom at the Fermi level.", "The resistivity times λ is 45.2 × 10⁻¹⁶ Ω m² along b, 47.1 at 10° from the normal to the ab plane and 56.2 at 10° from a, with a harmonic mean of 49.1."]}, "run_times": {"this_property": ["r²SCAN single point with band energies, 5 runs (12 atoms, 150 k-points): from 10 s (bands at 200 k-points) to 22 s (bands at 320 k-points) on 16 vCPUs (AMD EPYC), summing to 81 s.", "BoltzTraP2, band interpolation and Boltzmann transport, 3 runs (12 atoms, 7 bands): from 3 s (78 irreducible k-points) to 3 s (550 irreducible k-points) on 4 vCPUs (Intel Xeon), summing to 9 s.", "Together these used 22 vCPU-minutes."]}}